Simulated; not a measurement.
{"step": "Si–H + H in a bond of the channel → bare Si + H₂, in a cell of charge +1", "site": "a dangling bond on Si, backed by three Si", "place": "0.7 Å into the Si from interface 2, Si(001) under SiO₂", "stack": "SiO₂ on Si(001)", "series": ["H that takes the H off one passivated site (at H137, a dangling bond on Si, backed by three Si) in a stack of SiO₂ on Si(001), by that H", "the step X–H + H in a bond of the channel → bare X + H₂, in a cell of charge +1 (X is the site's own atom), at the dangling bonds in a stack of SiO₂ on Si(001)"], "model": "The clean cell has 258 atoms and is 12.2 × 12.2 Å in the plane. It repeats 18 Å of Si and 12 Å of amorphous SiO₂, with no vacuum. In the plane the Si has r²SCAN's lattice constant (a = 5.444 Å). The film is one small, fully bonded network of about 2.3 g/cm³, which stands in for the glass. The channel's atoms with one, two and three bonds to O number 2, 6 and 2 at interface 1, and 4, 5 and 2 at interface 2. The cell is one of 48 networks that were annealed by switching bonds under a model of springs, with six H atoms on chosen sorts of site. The learned potential PET-MAD relaxed the lowest, and r²SCAN chose among eight for a low energy, a clean gap, a small field in the channel and a usual density. The cell was aged until 47 anneals and pushes with PET-MAD proposed nothing that r²SCAN put 0.01 eV lower. r²SCAN then relaxed its atoms and its period. A real interface has many local structures, and this is only one.", "method": "Plane-wave PAW DFT in our DFT code, with waves that fade out about a cutoff of 510 eV and end at 561, the one k-point (¼, ¼, ¼) and 0.01 eV of Gaussian smearing. A model of springs sketched routes for this step, with its possible partners and the sides from which they meet. A learned potential followed those, and proposed 4 routes. The meta-GGA r²SCAN took a single point at each one's top, and relaxed the ends of the lowest 3, with all atoms free in a fixed lattice. It ran a climbing-image nudged elastic band of five inner images on 2 of them, and the one with about the lowest top is given, with a preference for the named bonds and for low ends. The screened hybrid HSE06 then relaxed that route's ends and band again. The values in the double range-separated hybrid HISS are single points on HSE06's structures. A charge's periodic images are removed by this study's own solution of Komsa and Pasquarello's model for layered dielectrics. A band edge is the bulk's in the same functional, lined up by the potential in its layer. Every functional's start, top and end were solved with a search for lower electronic states. This is one step at one site of one model, and another mechanism can be lower. The energies have no vibrations, tunnelling or temperature.", "known_errors": "Against 10 measured activation energies of H₂'s reaction with dangling bonds and of the H's loss, with zero-point terms, HSE06 was 0.35 eV off on average (16% of their size). That missed our marks, but beat predicting no change between like cases. The others' mean misses were: HISS 0.36 eV (17%), r²SCAN 0.39 eV (18%). At the Si and Ge of a channel, its barriers counted from H₂ in the gas were on average 0.33 eV too low (21%), and its energies to free an H atom 0.48 eV too high (18%). Some of the measured barriers count from H₂ dissolved in the oxide, which could move that first error by 0.1 eV (6%) either way. Those are all in Si, SiGe, SiC or SiO₂, and no other material's, passivant's or step's energy was checked. This stack's HSE06 barrier for holes from Si into amorphous SiO₂, as a mean over its interfaces, is 0.74 eV (17%) under the median of 4 laboratories' measurements. This stack's HSE06 barrier for electrons from the valence edge of Si into amorphous SiO₂, as a mean over its interfaces, is 0.49 eV (12%) under the median of 2 laboratories' measurements. In 162 cases drawn at random, a wider search from another seed found a top over 0.1 eV lower in r²SCAN for 11, by up to 1.05 eV (65% of its barrier). In 124 cases, VASP's r²SCAN barrier on the same structures differed by 0.01 eV on average (0.9%). A site alone was relaxed once from the clean stack's structure, with no search for lower forms. ", "notes": ["In HSE06 the program warned that an end may lie above its minimum, which would make the barrier from it too low.", "In r²SCAN another route's start, with the reactants placed otherwise, lies 0.24 eV under this one's, so the barrier from there is that much higher."], "conventions": "The reaction energy is the end's less the start's. Each is this route's own local minimum, with the reactants or the products side by side, and their lowest form can lie well under it. Atoms keep their numbers in the clean stack, but for added ones and the site's own H, which follow those, and z runs across the layers. Each near atom is given in one periodic image, so a bond may cross the cell's edge. An IAO charge is an atom's charge in our DFT code's intrinsic atomic orbitals. This thin cell's gap is wider than the bulk's, so it can hold a carrier on atoms that it would leave in a thick layer.", "bonds_in_HSE06": {"broken": ["Si1–H259", "Si1–H260", "Si11–H260"], "formed": ["Si1–Si11", "H259–H260"]}, "barrier_eV": {"HSE06": 0.68, "HISS": 0.81, "r²SCAN": 0.64}, "reverse_barrier_eV": {"HSE06": 0.32, "HISS": 0.33, "r²SCAN": 0.38}, "reaction_energy_eV": {"HSE06": 0.36, "HISS": 0.47, "r²SCAN": 0.27}, "eV over the neutral dangling bond alone, H₂ in the gas and a hole at the valence edge of Si": {"start": {"HSE06": -0.25, "HISS": -0.47, "r²SCAN": 0.04}, "top": {"HSE06": 0.43, "HISS": 0.34, "r²SCAN": 0.68}, "end": {"HSE06": 0.11, "HISS": 0.01, "r²SCAN": 0.31}}, "agreement_of_the_functionals": {"spread_of_the_barrier": "0.17 eV, or 25% of HSE06's barrier", "all_give_the_reaction_energy_one_sign": true}, "paths": {"HSE06": {"distance_along_it_angstrom": [0.0, 0.78, 1.97, 2.85, 3.89, 4.59, 5.83], "uncorrected_energy_eV": [0.0, 0.02, 0.67, 0.36, 0.38, 0.39, 0.38], "lengths_angstrom": {"Si1–Si11": [2.77, 2.88, 2.43, 2.32, 2.31, 2.3, 2.3], "Si1–H259": [1.48, 1.48, 1.59, 1.9, 2.39, 2.72, 3.21], "Si1–H260": [1.62, 1.61, 1.63, 1.89, 2.38, 2.8, 3.3], "Si10–H260": [3.33, 2.99, 2.7, 3.14, 3.31, 3.68, 4.59], "Si11–H260": [1.6, 1.6, 1.99, 2.8, 3.31, 3.82, 4.65], "H259–H260": [2.33, 2.21, 1.09, 0.79, 0.76, 0.75, 0.75]}}, "r²SCAN": {"distance_along_it_angstrom": [0.0, 1.25, 2.29, 3.59, 5.82, 6.86, 7.96], "uncorrected_energy_eV": [0.0, 0.0, 0.64, 0.37, 0.3, 0.3, 0.3], "lengths_angstrom": {"Si1–Si11": [2.77, 2.91, 2.42, 2.31, 2.3, 2.3, 2.3], "Si1–H259": [1.48, 1.48, 1.59, 2.05, 3.27, 3.26, 3.43], "Si1–H260": [1.62, 1.61, 1.64, 2.13, 3.24, 3.25, 3.36], "Si10–H260": [3.33, 2.71, 2.7, 3.27, 4.44, 4.98, 4.71], "Si11–H260": [1.6, 1.63, 2.02, 3.12, 4.55, 4.86, 4.78], "H259–H260": [2.34, 2.17, 1.07, 0.77, 0.74, 0.74, 0.74]}}}, "hydrogen's_vibrations_in_r²SCAN": {"moving_atoms_with_all_others_held": ["H259", "H260"], "harmonic_modes_per_cm": {"start": [333, 592, 724, 1125, 1715, 2197], "top": ["958i", 442, 630, 818, 1631, 1848], "end": [60, 157, 188, 245, 282, 4393]}, "zero_point_energy_to_add_eV": {"barrier": {"H": -0.082, "D": -0.058}, "reverse_barrier": {"H": 0.003, "D": 0.002}, "reaction_energy": {"H": -0.084, "D": -0.06}}}, "rates": {"about": "Estimates as (kT/h) exp(−barrier/kT), with any zero-point term above, and with no entropy or tunnelling. They are for atoms that already lie as at that end, so the supply of a reactant isn't in them. A barrier under 0.15 eV has none, nor has a path with no top between its ends, or an end that is held or that lies over a dip. The isotope ratio is from the harmonic partition functions of the modes above. An error of 0.1 eV is a factor of 18 at 125 °C, and of 6 at 400 °C.", "forward at 125 °C": {"log10_per_second": {"HSE06": 5.3, "HISS": 3.7, "r²SCAN": 5.9}, "spread_in_decades": 2.2, "rate_over_that_with_D_for_every_moving_H": 2.2}, "forward at 400 °C": {"log10_per_second": {"HSE06": 8.7, "HISS": 7.7, "r²SCAN": 9.0}, "spread_in_decades": 1.3, "rate_over_that_with_D_for_every_moving_H": 1.7}, "reverse at 125 °C": {"log10_per_second": {"HSE06": 8.8, "HISS": 8.7, "r²SCAN": 8.1}, "spread_in_decades": 0.7, "rate_over_that_with_D_for_every_moving_H": 2.4}, "reverse at 400 °C": {"log10_per_second": {"HSE06": 10.7, "HISS": 10.7, "r²SCAN": 10.3}, "spread_in_decades": 0.4, "rate_over_that_with_D_for_every_moving_H": 2.2}}, "electrons_in_HSE06": {"gap of Si, eV": 1.13, "start": {"iao_charges": {"H259": -0.05, "H260": -0.05, "Si1": 0.28, "Si10": 1.1, "Si11": 0.04}, "localised orbitals over the valence edge of Si": [{"eV": 1.17, "spin": "both", "filling": 0.0, "largest_shares": {"Si1": 0.09, "H260": 0.05, "Si9": 0.04, "Si11": 0.04}}]}, "top": {"iao_charges": {"H259": 0.04, "H260": 0.13, "Si1": 0.13, "Si10": 1.07, "Si11": -0.08}}, "end": {"iao_charges": {"H259": 0.0, "H260": 0.01, "Si1": 0.22, "Si10": 1.09, "Si11": -0.12}, "localised orbitals over the valence edge of Si": [{"eV": 0.22, "spin": "both", "filling": 0.0, "largest_shares": {"Si1": 0.4}}]}}, "ends_in_HSE06": {"start": [{"atom": "H259", "bonds_angstrom": {"Si1": 1.481}}, {"atom": "H260", "bonds_angstrom": {"Si11": 1.597, "Si1": 1.624}, "bond_angles_degrees": [118.4]}, {"atom": "Si1", "bonds_angstrom": {"H259": 1.481, "H260": 1.624, "Si13": 2.375, "Si9": 2.453}, "bond_angles_degrees": [74.4, 97.3, 115.5, 117.0, 119.9, 125.0]}, {"atom": "Si10", "bonds_angstrom": {"O184": 1.645, "O210": 1.658, "Si11": 2.282, "Si20": 2.341}, "bond_angles_degrees": [100.2, 103.6, 109.5, 111.1, 112.5, 118.0]}, {"atom": "Si11", "bonds_angstrom": {"H260": 1.597, "Si10": 2.282, "Si29": 2.335, "Si22": 2.355}, "bond_angles_degrees": [91.9, 105.9, 108.3, 115.6, 115.9, 117.0]}], "end": [{"atom": "H259", "bonds_angstrom": {"H260": 0.746}}, {"atom": "H260", "bonds_angstrom": {"H259": 0.746}}, {"atom": "Si1", "bonds_angstrom": {"Si11": 2.298, "Si13": 2.298, "Si9": 2.45}, "bond_angles_degrees": [109.6, 111.1, 124.2]}, {"atom": "Si10", "bonds_angstrom": {"O184": 1.65, "O210": 1.666, "Si11": 2.316, "Si20": 2.335}, "bond_angles_degrees": [102.3, 106.5, 108.7, 110.3, 111.0, 117.1]}, {"atom": "Si11", "bonds_angstrom": {"Si1": 2.298, "Si10": 2.316, "Si29": 2.352, "Si22": 2.357}, "bond_angles_degrees": [89.9, 102.2, 109.1, 112.4, 115.0, 127.2]}]}, "near_atoms_in_HSE06_angstrom": {"start": {"H260": [0.39, -0.37, 1.41], "H259": [-0.03, -0.85, -0.83], "Si1": [-0.48, -1.38, 0.48], "Si11": [-0.3, 0.98, 1.91], "Si10": [-0.64, 2.61, 0.36], "O184": [-1.8, 2.18, -0.72], "O190": [1.51, 0.96, -2.47], "O210": [0.79, 3.23, -0.24], "O178": [3.27, -0.07, -0.77], "Si13": [0.96, -2.77, 1.75], "Si173": [2.6, -0.24, -2.24], "O227": [1.85, -1.69, -2.4], "Si9": [-2.88, -1.82, 0.74], "Si22": [1.63, 1.61, 3.11], "Si29": [-2.16, 0.42, 3.22], "Si144": [-3.33, 1.91, -1.27], "O206": [-3.34, 0.63, -2.28], "O188": [-3.51, -2.39, -0.66], "O234": [1.39, -4.02, -1.14], "Si2": [2.29, 3.84, 0.16], "Si171": [1.68, -3.32, -2.58], "Si24": [2.74, -1.96, 3.09], "Si30": [-0.79, -3.34, 3.24], "Si20": [-1.45, 4.33, 1.72], "Si34": [2.17, -0.19, 4.5], "O233": [0.43, -3.94, -3.45], "O135": [-1.92, 5.0, 0.28], "O214": [0.04, -0.91, -5.33], "O187": [-4.57, -1.7, -2.85], "O244": [-1.95, -2.71, -5.3]}, "top, those over 0.1 Å from the start": {"H260": [0.0, 0.0, 0.0], "H259": [-0.04, -0.84, -0.7], "Si1": [-0.54, -1.36, 0.72], "Si11": [-0.26, 0.8, 1.8]}, "end, those over 0.1 Å from the start": {"H260": [-0.89, -1.12, -2.35], "H259": [-1.32, -1.7, -2.16], "Si1": [-0.53, -1.3, 0.92], "Si11": [-0.24, 0.79, 1.84], "Si13": [1.06, -2.73, 1.76]}}, "other_routes_in_r²SCAN": ["Its top lies 0.11 eV over the given one's."], "run_times": ["r²SCAN relaxation in our DFT code (258 atoms): 66 s on 16 vCPUs (AMD EPYC).", "r²SCAN single point with a search for lower states in our DFT code, 5 runs (257 to 259 atoms): 119 to 754 s each on 16 vCPUs (AMD EPYC, Intel Xeon).", "sketches of the reaction's routes from a model of springs: 4 s on 2 vCPUs (AMD EPYC).", "searches for saddles and their ends with a learned potential, and not DFT (259 atoms): 65 s on one shared H100.", "r²SCAN single point in our DFT code, 4 runs (259 atoms): 78 to 96 s each on 16 vCPUs (AMD EPYC 9755, Intel Xeon, Intel Xeon Platinum 8488C).", "r²SCAN relaxation of a reaction's end in our DFT code, 7 runs (257 to 259 atoms): 111 to 461 s each on 16 vCPUs (AMD EPYC, AMD EPYC 9755, Intel Xeon).", "r²SCAN elastic band in our DFT code, 2 runs (259 atoms): 988 to 2,384 s each on 16 vCPUs (AMD EPYC, Intel Xeon).", "HSE06 relaxation in our DFT code (258 atoms): 20 s on one H100.", "HSE06 single point with a search for lower states in our DFT code, 2 runs (257 to 258 atoms): 31 to 34 s each on one H200.", "HSE06 relaxation of a reaction's end in our DFT code, 2 runs (259 atoms): 388 to 1,833 s each on 16 vCPUs (Intel Xeon, Intel Xeon 6975P-C).", "HSE06 elastic band in our DFT code (259 atoms): 134 s on one H100.", "HSE06 single point with a search for lower states in our DFT code, 3 runs (259 atoms): 901 to 1,615 s each on 32 vCPUs (Intel Xeon).", "HSE06 relaxation of a reaction's end in our DFT code (257 atoms): 19 s on one H200.", "HISS single point with a search for lower states in our DFT code, 3 runs (259 atoms): 590 to 849 s each on 32 vCPUs (AMD EPYC, Intel Xeon).", "HISS single point with a search for lower states in our DFT code (258 atoms): 60 s on one H200.", "HISS single point with a search for lower states in our DFT code (257 atoms): 80 s on one H100.", "r²SCAN displacements of hydrogen in our DFT code, 3 runs (259 atoms): 233 to 427 s each on 16 vCPUs (AMD EPYC)."]}